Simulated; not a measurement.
{"formula": "ScHf2N3", "space_group": "P-3m1", "property": "relaxed structure and formation energy", "method": {"name": "r²SCAN", "program": "dft", "known_error": "On compounds other than oxides and halides in our tests, it missed measured formation enthalpies by 0.06 eV per atom and volumes by 1.6% on average. Its competing phases and elements may have used one too. Put on one zero, their energies agreed within 0.13 meV per atom in nine of ten, but about one magnetic run in fifty ended in another state."}, "notes": ["A learned potential took the relaxation's first steps, and DFT finished it. No distortion of lower symmetry was looked for, except any that an order of spins or orbitals brings, so the crystal may be unstable against one.", "The values with spin–orbit coupling rest on a further run, with no atom moved. All the others leave it out.", "The hull is built from a list of measured and predicted phases of these elements, in the same method. Most of those were relaxed by a learned potential and then loosely by DFT, which in a few left the potential's cell as it was.", "In our tests the cohesive energies of 22 transition metals missed by 0.4 eV per atom on average, and a compound carries its elements' errors in proportion.", "The states at the Fermi level are averaged over about 0.1 eV.", "A label such as N1 counts that element's sites, in the structure's order.", "The formation energy is relative to hcp Sc (ferromagnetic in r²SCAN, unlike the real metal; the moments lower it by about 40 meV per atom), hcp Hf and N₂ molecules.", "Our list of phases has no other structure of this formula, so none was compared."], "structure": {"cell": {"a": 3.192, "c": 7.823}, "sites": [["Sc", "1a", 0, 0, 0], ["Hf", "2d", "1/3", "2/3", 0.3326], ["N", "1b", 0, 0, 0.5], ["N", "2d", "1/3", "2/3", 0.8309]], "relaxed_in": "r²SCAN", "before_relaxation": {"source": "a calculated one from the Open Quantum Materials Database", "space_group": "P-3m1", "cell": {"a": 3.191, "c": 7.817}, "sites": [["Sc", "1a", 0, 0, 0], ["Hf", "2d", "1/3", "2/3", 0.3318], ["N", "1b", 0, 0, 0.5], ["N", "2d", "1/3", "2/3", 0.8303]]}}, "values": {"formation_energy_eV_per_atom": -2.035, "energy_above_hull_meV_per_atom": 11, "cohesive_energy_eV_per_atom": 7.22, "band_gap_eV": 0.0, "states_at_fermi_level_per_eV_per_atom": 0.24, "unenhanced_sommerfeld_coefficient_mJ_per_K2_per_mol_of_atoms": 0.57, "density_g_per_cm3": 10.68, "volume_Å3_per_atom": 11.51, "magnetic_order": "none", "formation_energy_with_spin_orbit_eV_per_atom": -2.031, "band_gap_with_spin_orbit_eV": 0.0, "states_at_fermi_level_with_spin_orbit_per_eV_per_atom": 0.25, "dimensions_of_bonding": 3, "is_polar": false, "nearest_neighbours_Å": {"Hf–N": 2.24, "Sc–N": 2.27}, "neighbours": {"Sc": "6 N at 2.27 Å, 6 Hf at 3.19 Å and 6 Sc at 3.19 Å [ScN₆ octahedron]", "Hf": "6 N (3 at 2.24 and 3 at 2.26 Å), 3 Sc at 3.19 Å and 9 Hf (6 at 3.19 and 3 at 3.20 Å) [HfN₆ octahedron]", "N1": "6 Hf at 2.26 Å", "N2": "3 Hf at 2.24 Å and 3 Sc at 2.27 Å"}, "lowest_mixture_of_other_formulas": [{"formula": "ScHfN2", "space_group": "R-3m", "share_of_atoms": 0.667, "formation_energy_eV_per_atom": -2.111, "structure_is_from": "Alexandria"}, {"formula": "HfN", "space_group": "P6_3/mmc", "share_of_atoms": 0.333, "formation_energy_eV_per_atom": -1.918, "structure_is_from": "OQMD"}], "energy_above_that_mixture_meV_per_atom": 11}, "notes_on_the_results": {"notes": ["The HfN in the mixture lies 39 meV per atom below a measured form, which is in space group Fm-3m (COD 1539063).", "The relaxed crystal is itself among the listed phases, one from OQMD.", "No lower state came from starting with parallel spins."]}, "run_times": {"relaxation_and_ground_state": ["The learned potential PET-MAD, first guess at the structure, which DFT may not use (6 atoms): 9 s on 4 vCPUs (Intel Xeon).", "r²SCAN single point, 5 runs (6 atoms): from 4 s (144 k-points, spin-polarised) to 14 s (1,701 k-points) on 4 vCPUs (Intel Xeon), summing to 39 s.", "r²SCAN relaxation (6 atoms, 576 k-points, 5 steps): 3 s on one H100 GPU.", "r²SCAN single point with band energies (6 atoms, 576 k-points, bands at 323 k-points): 8 s on 4 vCPUs (AMD EPYC 9R45).", "r²SCAN single point with density of states (6 atoms, 243 k-points, 1,944-point k-mesh for the density of states): 7 s on 4 vCPUs (Intel Xeon 6975P-C).", "r²SCAN+SOC single point with density of states (6 atoms, 243 k-points, 1,944-point k-mesh for the density of states): 6 s on 16 vCPUs (AMD EPYC).", "Together these used 5.8 vCPU-minutes and 3 s of an H100."]}}